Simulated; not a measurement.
{"formula": "Na5CoO2(CO3)", "space_group": "P2", "property": "band gap", "method": {"name": "HSE06, without phonons or spin–orbit coupling", "program": "dft", "known_error": "In our tests on 44 magnetic insulators of 3d metals, HSE06 missed the measured gap, mostly an edge of absorption, by 0.7 eV on average, and was usually too wide."}, "notes": ["Whether the gap is direct is judged in the zone of the magnetic cell, which is twice as large as the crystal's primitive cell and folds its bands.", "Excitations within a partly filled d shell can absorb light far below this gap.", "The remaining notes are on the crystal's structure and ground state.", "r²SCAN+U can choose the wrong magnetic order, or give one to a crystal that really has none.", "With a U, an order of the d orbitals can distort a crystal far more than it really does."], "caution": "The crystal's structure or ground state is in some doubt; see the notes after the results.", "values": {"band_gap_eV": 2.73, "gap_type": "indirect", "least_direct_gap_eV": 2.82, "sizes_of_the_largest_moments_within_atomic_spheres_μB": {"Co": 1.84}}, "structure": {"cell": {"a": 4.495, "b": 4.768, "c": 8.398, "beta": 94.12}, "sites": [["Na", "1a", 0, 0, 0], ["Na", "2e", 0.0072, 0.5384, 0.7275], ["Na", "2e", 0.4782, 0.0298, 0.2501], ["Co", "1b", 0, 0.0419, 0.5], ["C", "1c", 0.5, 0.4876, 0], ["O", "1c", 0.5, 0.2184, 0], ["O", "2e", 0.0199, 0.0425, 0.7123], ["O", "2e", 0.3653, 0.6216, 0.1074]], "relaxed_in": "r²SCAN+U (U = 2.3 eV on Co)", "starting_structure": "a calculated one from the Materials Project"}, "ground_state": {"method": "r²SCAN+U", "program": "dft", "energy_above_hull_meV_per_atom": 37, "band_gap_eV": 2.32, "magnetic_order": "antiferromagnetic"}, "notes_on_the_results": {"notes": ["The remaining notes are on the crystal's structure and ground state.", "The crystal's relaxation began in space group Pmm2 with 12 atoms in the primitive cell, and didn't keep that symmetry.", "The lowest calculated mixture of competing phases rests on the fitted energy of Co, with which that metal's compounds are usually off by 0.1 eV for each of its atoms, and seldom by over 0.3. Alloys and other metal-rich compounds of Co are left out in r²SCAN+U, and one of them might lower the mixture."]}, "run_times": {"this_property": ["HSE06 single point with band energies, 2 runs (24 atoms, 30 k-points, bands at 5 k-points, spin-polarised): 1.8 to 2.6 min each on 16 vCPUs (Intel Xeon).", "PBEsol+U single point, 2 runs (24 atoms, 9 k-points, spin-polarised): 23 to 27 s each on 4 vCPUs (Intel Xeon).", "PBEsol+U search for the lowest filling of the orbitals (24 atoms, 9 k-points, spin-polarised, light settings): 6.1 min on 4 vCPUs (Intel Xeon).", "Together these used 98 vCPU-minutes."]}}